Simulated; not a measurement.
{"formula": "Ca2Si5N8", "space_group": "Cc", "property": "relaxed structure and formation energy", "method": {"name": "r²SCAN", "program": "dft", "known_error": "On compounds other than oxides and halides in our tests, it missed measured formation enthalpies by 0.06 eV per atom and volumes by 1.6% on average. Its competing phases and elements may have used one too. Put on one zero, their energies agreed within 0.13 meV per atom in nine of ten, but about one magnetic run in fifty ended in another state."}, "notes": ["A learned potential took the relaxation's first steps, and DFT finished it. No distortion of lower symmetry was looked for, except any that an order of spins or orbitals brings, so the crystal may be unstable against one.", "The hull is built from a list of measured and predicted phases of these elements, in the same method. Most of those were relaxed by a learned potential and then loosely by DFT, which in a few left the potential's cell as it was.", "A label such as Ca1 counts that element's sites, in the structure's order.", "The formation energy is relative to fcc Ca, diamond Si and N₂ molecules.", "Our list of phases has no other structure of this formula, so none was compared.", "The gap in r²SCAN is typically 20 to 30% too narrow, by our tests."], "structure": {"cell": {"a": 14.338, "b": 5.599, "c": 9.679, "beta": 111.99}, "sites": [["Ca", "4a", 0, 0.2361, 0], ["Ca", "4a", 0.1093, 0.2464, 0.6957], ["Si", "4a", 0.0571, 0.1941, 0.3511], ["Si", "4a", 0.2538, 0.0034, 0.061], ["Si", "4a", 0.2552, 0.2904, 0.3159], ["Si", "4a", 0.3549, 0.4977, 0.124], ["Si", "4a", 0.3618, 0.208, 0.866], ["N", "4a", 0.1283, 0.0098, 0.4944], ["N", "4a", 0.1306, 0.3437, 0.271], ["N", "4a", 0.2949, 0.258, 0.1677], ["N", "4a", 0.295, 0.017, 0.4138], ["N", "4a", 0.3027, 0.2476, 0.6737], ["N", "4a", 0.3331, 0.4859, 0.9329], ["N", "4a", 0.4803, 0.4968, 0.7155], ["N", "4a", 0.4861, 0.1395, 0.9275]], "relaxed_in": "r²SCAN", "before_relaxation": {"source": "a calculated one from the Materials Project", "space_group": "Cc", "cell": {"a": 14.352, "b": 5.603, "c": 9.681, "beta": 112.02}, "sites": [["Ca", "4a", 0, 0.236, 0], ["Ca", "4a", 0.11, 0.2462, 0.6971], ["Si", "4a", 0.0574, 0.1937, 0.3515], ["Si", "4a", 0.2542, 0.0035, 0.0615], ["Si", "4a", 0.2555, 0.29, 0.3165], ["Si", "4a", 0.355, 0.4975, 0.1245], ["Si", "4a", 0.3621, 0.2082, 0.8665], ["N", "4a", 0.1288, 0.0094, 0.4945], ["N", "4a", 0.131, 0.3426, 0.2716], ["N", "4a", 0.2951, 0.258, 0.1682], ["N", "4a", 0.2957, 0.0171, 0.4147], ["N", "4a", 0.3029, 0.2476, 0.6741], ["N", "4a", 0.3331, 0.4857, 0.9333], ["N", "4a", 0.4803, 0.4972, 0.7162], ["N", "4a", 0.4864, 0.1403, 0.9278]]}}, "values": {"formation_energy_eV_per_atom": -1.41, "energy_above_hull_meV_per_atom": 0, "cohesive_energy_eV_per_atom": 5.8, "band_gap_eV": 3.8, "gap_is_direct": false, "least_direct_gap_eV": 4.0, "density_g_per_cm3": 3.07, "volume_Å3_per_atom": 12.01, "magnetic_order": "none", "dimensions_of_bonding": 3, "is_polar": true, "nearest_neighbours_Å": {"Si–N": 1.67, "Ca–N": 2.31}, "neighbours": {"Ca1": "7 N (5 at 2.31 to 2.66 and 2 at 2.98 to 3.07 Å) and 2 Si at 3.07 Å [2 more N at 3.40 to 3.45 Å]", "Ca2": "7 N at 2.38 to 3.15 Å and 3 Si (1 at 3.12, 1 at 3.15 and 1 at 3.16 Å) [2 more N at 3.37 to 3.44 Å]", "Si1, Si2, Si3, Si4 and Si5": "4 N at 1.67 to 1.79 Å [SiN₄ tetrahedron, angles 101 to 119°]", "N1 and N7": "2 Si at 1.67 to 1.73 Å (124 to 131° apart) and 3 Ca (2 at 2.31 to 2.56 and 1 at 2.98 to 3.15 Å)", "N2 and N8": "2 Si at 1.70 to 1.74 Å (116 to 124° apart) and 2 Ca at 2.35 to 2.66 Å", "N3": "3 Si (2 at 1.73 and 1 at 1.74 Å)", "N4": "3 Si (1 at 1.74, 1 at 1.75 and 1 at 1.78 Å) and 2 Ca at 3.07 and 3.08 Å", "N5 and N6": "3 Si at 1.75 to 1.79 Å and 1 Ca at 2.64 to 2.86 Å"}, "shortest_distances_of_other_pairs_Å": {"Si–Si": 2.84, "Ca–Ca": 3.33}, "lowest_mixture_of_other_formulas": [{"formula": "CaSiN2", "space_group": "P2_12_12_1", "share_of_atoms": 0.533, "formation_energy_eV_per_atom": -1.449, "structure_is_from": "our own calculations"}, {"formula": "Si3N4", "space_group": "P6_3/m", "share_of_atoms": 0.467, "formation_energy_eV_per_atom": -1.283, "structure_is_from": "the Materials Project"}], "energy_above_that_mixture_meV_per_atom": -38}, "measured": ["The measured optical gap is about 4.96 eV, at an unstated temperature, by diffuse reflection, on a powder, taken here to be of the form with space group Cc (Van den Eeckhout et al., Materials, 2011).", "Measured: optical gap 4.44 eV (monoclinic)."], "notes_on_the_results": {"notes": ["Through its 7 N, each Ca shares edges with 3 Ca and 5 Si, and corners with 3 Ca and 6 Si. Through its 4 N, Si1 shares edges with 4 Ca, and corners with 2 Ca and 4 Si (Si–N–Si 116 to 131°). Through their 4 N, Si2 and Si5 each share edges with 2 Ca, and corners with 2 Ca and 7 Si (Si–N–Si 108 to 126°). Through their 4 N, Si3 and Si4 each share an edge with 1 Ca, and corners with 3 Ca and 7 Si (Si–N–Si 108 to 131°).", "The CaSiN₂ in the mixture lies 14 meV per atom below a measured form, which is in space group Pbca (COD 4311197).", "The relaxed crystal is itself among the listed phases, one from the Materials Project, and the Materials Project or the COD lists a sample in its space group.", "No moments survive from a start with parallel spins.", "The band gap is indirect, from a point near k = (1, 0.37, 0) to Γ. The least direct gap lies at Γ. Here k is in the reciprocal axes of the conventional cell."]}, "run_times": {"relaxation_and_ground_state": ["The learned potential PET-MAD, first guess at the structure, which DFT may not use (30 atoms): 17 s on 4 vCPUs (Intel Xeon).", "r²SCAN single point, 2 runs (30 atoms): 13 s (30 k-points, spin-polarised) and 16 s (108 k-points) on 16 vCPUs (AMD EPYC).", "r²SCAN relaxation (30 atoms, 30 k-points, 5 steps): 13 s on 16 vCPUs (AMD EPYC).", "r²SCAN single point with band energies, 2 runs (30 atoms, 30 k-points): 8 s (bands at 14 k-points) and 14 s (bands at 74 k-points) on 16 vCPUs (AMD EPYC).", "Together these used 18 vCPU-minutes."]}}